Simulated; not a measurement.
{"film": "amorphous In–Ga–Sn oxide (In:Ga:Sn = 4:1:1)", "defect": "one added H", "series": "Added H atoms in amorphous In–Ga–Sn oxide (In:Ga:Sn = 4:1:1), from site to site", "method": "Plane-wave PAW DFT in our DFT code, at the one k-point (¼, ¼, ¼) and at the film's own fixed lattice. r²SCAN found the structures, with the middle of a smooth cutoff at 330 eV in the searches and then at 540 eV. HSE06, DD-PBE0 and HISS are single points at those structures, at 510 eV. DD-PBE0 has 1/ε∞ = 0.254 of exact exchange, by the film's calculated ε∞, and HISS is a double range-separated hybrid. An even number of electrons was relaxed without spin, and then tested for a lower magnetic state in r²SCAN, but in the hybrids only at saddles with a narrow gap. \"HSE06, relaxed\" is no single point, but has each structure converged again in HSE06. At each charge DFT relaxed starting structures about the site, and for a full shell that stayed there a learned potential proposed more. The lowest form at the site was taken, which needn't be the lowest in the cell. Where hops were searched, it then settled, step by step, into any lower minimum that it reaches with its electrons kept, either over less than 0.2 eV or, if that minimum is no hop away, by a way no higher than its lowest hop. Values are for the settled form unless they say otherwise. H was searched throughout one sphere, of radius 3.5 Å about an O, so its forms lie at different places. At +1 it's a hydroxyl. At −1 it was searched as H⁻ on metal, and separately as a hydroxyl beside two electrons that metals trap within 4.2 Å of the H, and a level takes the lower of those in each method unless it says otherwise. That second search mostly began by drawing two metals together as the O between them made way, or by making room for a lone pair on any Sn, Sb or Ge. It had no learned potential, hops or settling, so how fast its form arises is unknown, and charge 0 wasn't started from it. A formation energy has the Fermi level at the conduction edge, counts O from ½O₂ and H from ½H₂ at rest, and has Kumagai and Oba's correction for a charge's images. A level (q/q′) is the Fermi level at which those charges tie. Levels are counted from the same method's conduction edge in the perfect cell, with its atoms at rest, so a negative one is in the gap and a positive one in the band. That edge is at Γ, from a 2×2×2 mesh. Electrons that spread over more than a quarter of the atoms are the band's, and give no value. Atoms' shares and charges, lengths and harmonic wavenumbers are r²SCAN's. A free energy adds the ideal gas and three modes for each atom that comes or goes, and no other change in the film's vibrations or edges. To see whether the glass itself had relaxed, each full shell's form was undone, with any missing O put back in the best of up to 25 holes. A form one hop away wasn't, and may include such a gain. It's the end of one of the lowest few hops, and others may end lower. A metal counts as bonded to O and to H within 2.65 and 2.45 Å for In, 2.35 and 2.2 Å for Ga and 2.6 and 2.35 Å for Sn. A bond to O is broken or made if it passes that by 0.15 Å on both sides. Coordinates are in Å from the O, the vacant site, the H or the middle of two H.", "film's_making": "The film is modelled by 6 cubic and periodic cells of 155 atoms, with no surface and no hydrogen of their own. They're fully oxidised (In at +3, Ga at +3, Sn at +4), so no cation dopes them, and they have no carriers. A learned potential cooled each from a melt, at 30 K/ps from 1,900 to 700 K, at no pressure. Its cations began mixed at random, and cells so small can't show whether they would separate. r²SCAN relaxed the cells to zero pressure, though a cube keeps a shear stress, mostly of 1 to 2 GPa, and aged them: it put a vacancy (neutral, and +2) or a proton at each O, or a hydride beside each metal atom, relaxed, undid that and relaxed again, and kept forms that were over 0.04 eV lower with no O–O or metal–metal bond. A wider search can still find lower ones. A sputtered or ALD film isn't made so, and its structure may differ.", "known_errors": "A random sample of defects was repeated, across some tens of amorphous oxides of In or Sn with various other cations. At the same structures, 34 r²SCAN levels differed in VASP by 0.03 eV, and 70 formation energies by 0.05 (root mean squares; 2 and 4% of the gap). From each method's conduction edge, 136 levels lay on average 0.53 eV higher in r²SCAN than in the RPA with G₀W₀'s edge, and 0.38 higher in HSE06 (20 and 14% of G₀W₀'s gap). DD-PBE0's and HISS's differed from the RPA's by 2 and 4% of it (root mean squares), though their gaps are 19 and 23% wider. None of those was a one-electron level, or that of a hydroxyl's own search. At 16 sites in ten oxides with other cations than In, Ga and Zn, about 50% more starts were added to r²SCAN's search for a hydroxyl at −1. Fourteen kept their energy within 0.05 eV. One came out 0.09 eV higher, and one 0.74 lower, which lowers its level by about a third of r²SCAN's gap. The following tests are of the same methods in amorphous In–Ga–Zn oxides. At 34 sites r²SCAN's search was repeated with twice the effort and another seed. Of their 60 forms, 49 kept their energy within 0.05 eV. Seven came out lower, by up to 0.4 eV (about 30% of r²SCAN's gap), and four higher, by up to 0.75. Forms in five compositions were relaxed again in cells eight times as large, in r²SCAN at the lower cutoff and with no new search. Some bare vacancies then gave their electrons to the band, and fell by 0.4 to 1.5 eV (30% of r²SCAN's gap or more), so the small cell can hold forms that a film wouldn't. They were all three neutral ones whose filled level lay within 0.3 eV of the conduction edge, three of 13 from there to 0.7, and seven of nine at +1 within 0.6, but none of 13 deeper forms. With electrons kept at the defect, 39 levels moved by 0.05 eV (root mean square; 4% of that gap), and 81 formation energies by 0.06, but 20 others, in which more than five atoms move over 0.5 Å, by 0.18 (15%). Those tests were made before the hydroxyl was searched at −1. With about twice the starts its energy stayed within 0.05 eV at 17 of 24 sites, fell at six, by up to 0.3 eV (about 25% of r²SCAN's gap), and rose at one, by 0.4. A site then also starts from the whole cell's other minima, which lowered about one in eight, by a median of 0.3 eV and up to 1.2. Others may be missed by as much. In cells eight times as large, 20 forms with two electrons trapped beside one H were relaxed again too. Five of the nine whose filled level lay over r²SCAN's conduction edge or within 0.3 eV of it gave them to the band, but none of 11 deeper ones. With their electrons kept, their levels moved by 0.05 eV (root mean square; 3% of r²SCAN's gap). With the hydroxyl, 13 r²SCAN levels differed in VASP by 0.02 eV (2% of the gap), and 11 lay on average 0.57 eV over the RPA's, HSE06's 0.36 over, DD-PBE0's 0.04 under and HISS's 0.06 over (19, 12, 1 and 2% of G₀W₀'s gap). The correction for images puts its whole charge at the H, which by a model of two point charges lowers its level by about 0.02 eV.", "lab_check": "Nothing that this method gives for defects in this film has been checked against measurements. Against six measured amorphous oxides with Sn or Mg, HSE06's gaps were on average 31% too narrow, and HISS's and DD-PBE0's 12 and 15% off (root mean squares). What follows is of the same method in oxides of In, Ga and Zn alone. We found no measured thermodynamic level or formation energy of this defect in an amorphous film, so those and their trends with composition are unchecked. r²SCAN and HSE06 make H a shallow donor in crystalline ZnO, In₂O₃ and β-Ga₂O₃, as H or muonium is observed to be, while DD-PBE0 and HISS put its (+1/−1) level 0.3 eV under β-Ga₂O₃'s conduction edge. In dense amorphous InGaZnO₄ each method makes the lowest H⁺ stabler than the lowest H⁻ up to the conduction edge, in all eight cells, and in HSE06 no neutral atom was stable at any of 58 sites, as measured carriers and muons imply. A hydroxyl beside two trapped electrons, which was searched after that check, is stabler than the cell's lowest H⁺ at the edge in one of them in DD-PBE0 and HISS, and in none in r²SCAN or HSE06. With no bar set, H⁻'s filled level there (at the 50 or so sites where it stood out from the valence band) was on average 27% shallower in HSE06 than a measured state that grows with H but may be OH's, and 3 to 6% deeper in HISS and DD-PBE0. Five of hydrogen's harmonic wavenumbers in crystalline ZnO and In₂O₃ were 5.3% from measured ones in r²SCAN (root mean square, with the stretches' anharmonicity taken out), which just misses our bar of 5%. HSE06's gap of amorphous InGaZnO₄ is 21% under measured ones, and DD-PBE0's and HISS's are 8 to 9% over.", "cell": {"atoms": "In40 Ga10 Sn10 O95", "side_Å": 12.57, "film's_density_g/cm³": 6.61}, "site": "cell 6, site 76, an O that was chosen at random, apart from its cell's others", "cell's_gap_eV": {"r²SCAN": 1.16, "HSE06": 2.16, "DD-PBE0": 2.89, "HISS": 3.15, "HSE06, relaxed": 2.25}, "calculated_static_permittivity_in_the_correction": 15.8, "charges": [{"charge": "+1", "starting_structures": "53, of which 10 went to another place or bonding", "hydrogen_is": "a hydroxyl", "hydrogen": [{"nearest_O_Å": 0.991, "next_O_Å": 1.78, "between_those_O_Å": 2.69, "nearest_O's_metals": "Sn at 2.09 Å (6 O), In at 2.24 Å (6 O)", "Bader_charge_e": 0.62}], "from_the_chosen_site_Å": 2.92, "film's_change": {"furthest_move": "O by 1.06 Å", "move_over_0.5_Å": "2 O", "bonds_broken": "1 In–O and 1 Ga–O", "bonds_made": "1 In–O"}, "atoms_within_3.5_Å_xyz": "H 0.00 0.00 0.00; O 0.21 0.78 0.57; O 0.07 -1.75 -0.33; Sn -1.50 0.81 1.77; In 2.11 -0.07 1.39; O -2.52 -0.40 0.33; O -1.00 -1.11 2.33; O 2.85 -0.10 -0.63; O -1.48 -0.81 -2.44; Sn 0.01 -2.83 1.31; Sn -0.25 -2.41 -2.11; O 1.84 -1.98 1.77", "H's_wavenumbers_cm⁻¹": [3270, 1156, 863], "formation_energy_eV": {"r²SCAN": -1.65, "HSE06": -1.63, "DD-PBE0": -1.32, "HISS": -1.42, "HSE06, relaxed": -1.6}, "of_which_the_images'_correction_in_r²SCAN_eV": 0.08, "a_lower_form_one_hop_away": {"hop": "the proton moves to another O", "barrier_in_r²SCAN_eV": 0.43, "formation_energy_eV": {"r²SCAN": -1.74, "HSE06": -1.68, "DD-PBE0": -1.37, "HISS": -1.4, "HSE06, relaxed": -1.64}}, "to_add_for_a_free_energy_eV": {"for its H, against 0.05 bar of H₂": {"100 °C": 0.45}}}, {"charge": "0", "searched_without": "any start from the hydroxyl beside trapped electrons, which with one electron may be a form too, and the lowest", "starting_structures": "2, of which 2 gave electrons to the conduction band", "no_form": "r²SCAN found none here, and the hybrids weren't tried."}, {"charge": "−1", "searched_as": "H⁻ on metal", "starting_structures": "45, of which 4 went to another place or bonding and 16 gave electrons to the conduction band", "hydrogen_is": "H on metal", "hydrogen": [{"nearest_O_Å": 2.471, "its_metals": "In at 1.75 Å (5 O)", "Bader_charge_e": -0.37}], "from_the_chosen_site_Å": 2.27, "film's_change": {"furthest_move": "O by 0.62 Å", "move_over_0.5_Å": "2 O and 1 In", "bonds_broken": "2 In–O", "bonds_made": "3 In–O"}, "atoms_within_3.5_Å_xyz": "H 0.00 0.00 0.00; In 1.40 0.47 -0.94; O -0.26 0.32 2.44; In 1.37 -0.94 2.08; O 2.45 -1.19 0.23; O -0.86 -2.66 0.60; O 1.15 2.60 -0.35; O 0.44 0.58 -2.81; In 0.84 2.33 1.80; O 2.33 0.96 1.90; O -2.43 -1.81 -1.51; O 0.63 -2.77 -1.85; Sn -2.26 -0.09 2.64", "H's_wavenumbers_cm⁻¹": [1694, 627, 529], "highest_filled_Kohn–Sham_level_with_over_8%_on_H,_where_near_or_over_the_valence_edge_eV": {"r²SCAN": -0.88, "HSE06": -1.67, "DD-PBE0": -2.39, "HISS": -2.47, "HSE06, relaxed": -1.77}, "formation_energy_eV": {"r²SCAN": 1.77, "HSE06": 1.6, "DD-PBE0": 1.27, "HISS": 1.12, "HSE06, relaxed": 1.55}, "of_which_the_images'_correction_in_r²SCAN_eV": 0.05, "to_add_for_a_free_energy_eV": {"for its H, against 0.05 bar of H₂": {"100 °C": 0.29}}}, {"charge": "−1", "searched_as": "a hydroxyl beside two trapped electrons", "starting_structures": "119, of which 11 went to another place or bonding, 79 gave electrons to the conduction band and 5 trapped their charge elsewhere in the film, but the structure given came from a search of the whole cell, whose runs are in that one's record", "hydrogen_is": "a hydroxyl", "hydrogen": [{"nearest_O_Å": 0.996, "next_O_Å": 1.62, "between_those_O_Å": 2.57, "nearest_O's_metals": "In at 2.19 Å (6 O), Sn at 2.19 Å (4 O)", "Bader_charge_e": 0.62}], "trapped_electrons": {"of_the_highest_filled_level": "Sn with 4 O has 19% (and gains 0.62 e), Sn with 5 O has 13% (and gains 0.52 e)", "closest_of_those_metals": "Sn–Sn at 2.87 Å, against 3.44 in the perfect film"}, "from_the_chosen_site_Å": 2.47, "film's_change": {"furthest_move": "O by 2.24 Å", "move_over_0.5_Å": "5 O, 3 Sn and 1 In", "bonds_broken": "6 In–O and 4 Sn–O", "bonds_made": "4 In–O and 2 Sn–O"}, "atoms_within_3.5_Å_xyz": "H 0.00 0.00 0.00; O 0.36 -0.40 -0.84; O -0.01 0.68 1.47; In 1.94 1.05 -1.29; Sn -0.71 -2.29 -1.16; In 1.68 -0.51 2.24; O 2.93 -0.12 0.28; O -2.16 -1.04 -1.74; O 1.65 -2.30 1.16; Sn -1.80 0.58 2.40; O -3.06 -0.57 0.98; In 1.16 2.70 1.54; O 1.69 2.92 -0.40; O 1.19 -2.61 -1.86; O 0.87 1.27 -3.06; Sn 2.78 -1.90 -0.78", "H's_wavenumbers_cm⁻¹": [3081, 1210, 823], "trapped_electrons'_Kohn–Sham_level_eV": {"r²SCAN": -0.67, "HSE06": -1.29, "DD-PBE0": -1.98, "HISS": -1.93, "HSE06, relaxed": -1.46}, "formation_energy_eV": {"r²SCAN": 0.36, "HSE06": 0.08, "DD-PBE0": -0.24, "HISS": -0.37, "HSE06, relaxed": 0.01}, "of_which_the_images'_correction_in_r²SCAN_eV": 0.02}], "level_(+1/−1)_from_the_conduction_edge_eV": {"r²SCAN": 1.01, "HSE06": 0.86, "DD-PBE0": 0.54, "HISS": 0.53, "HSE06, relaxed": 0.81}, "that_level_with_each_form_at_−1_eV": {"searched as H⁻ on metal": {"r²SCAN": 1.71, "HSE06": 1.62, "DD-PBE0": 1.3, "HISS": 1.27, "HSE06, relaxed": 1.58}, "searched as a hydroxyl beside two trapped electrons": {"r²SCAN": 1.01, "HSE06": 0.86, "DD-PBE0": 0.54, "HISS": 0.53, "HSE06, relaxed": 0.81}}, "that_level_with_the_lower_forms_one_hop_away_eV": {"r²SCAN": 1.05, "HSE06": 0.88, "DD-PBE0": 0.57, "HISS": 0.51, "HSE06, relaxed": 0.83}, "stable_charge_at_the_conduction_edge,_before_any_hop": {"r²SCAN": "+1", "HSE06": "+1", "DD-PBE0": "+1", "HISS": "+1", "HSE06, relaxed": "+1"}, "those_methods_agree_on_it": true, "notes": ["At charge +1, the film doesn't go back once the defect is undone, but in r²SCAN stays 0.13 eV over where it began.", "In the second form at −1, the film doesn't go back once the defect is undone, but in r²SCAN stays 1.33 eV over where it began."], "note_on_the_runs": "A run of rough relaxations has up to four, with the time of all and the steps of the longest.", "run_times": ["rough r²SCAN relaxations of a search, in our DFT code, 64 runs (155 to 156 atoms): 59 to 2,267 s each on 4 vCPUs (AMD EPYC, Intel Xeon).", "relaxations with a learned potential, and not DFT, 2 runs (156 atoms): 7 s each on one shared H100.", "r²SCAN relaxation and single point, in our DFT code, 6 runs (155 to 156 atoms): 201 to 694 s each on 8 vCPUs (AMD EPYC, Intel Xeon).", "single points in HSE06, DD-PBE0, HISS, with the search for lower states, in our DFT code, 4 runs (155 to 156 atoms): 40 to 52 s each on one H100.", "HSE06 relaxation and single point, in our DFT code, 4 runs (155 to 156 atoms): 20 to 44 s each on one H100.", "r²SCAN force constants by finite differences, in our DFT code, 3 runs (156 atoms): 399 to 750 s each on 8 vCPUs (AMD EPYC, Intel Xeon).", "the molecule H₂ in each method, in our DFT code (2 atoms): 42 s on one H200.", "single points in r²SCAN, HSE06, DD-PBE0, HISS, with the search for lower states, in our DFT code (155 atoms): 126 s on one H100.", "single points in HSE06, with the search for lower states, in our DFT code (155 atoms): 38 s on one H100."]}